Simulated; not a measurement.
{"formula": "ZnCoTeO6", "space_group": "P-31c", "property": "effective masses", "method": {"name": "r²SCAN+U without spin–orbit coupling or phonons, as the bare bands' conductivity masses, averaged over each edge's carriers at 300 K", "program": "The DFT code and BoltzTraP2 26.3.1"}, "notes": ["A carrier's mass is the harmonic mean over directions.", "The distance to the next band is the least at one k-point, among the states within 0.1 eV of the edge.", "The masses are averaged over magnetic domains.", "The moments are held in their order, which a real crystal may have lost at 300 K. Another order, even of nearly the same energy, can halve or double a heavy mass.", "These masses can depend strongly on the U, and with the same U two codes differed by a quarter in one of our tests. Real carriers in such a crystal may hop as small polarons, which are left out.", "The remaining notes are on the crystal's structure and ground state.", "In our tests on oxides, the gap in r²SCAN with a U missed measured ones by 0.5 eV on average, and was about as often too wide as too narrow.", "r²SCAN+U can choose the wrong magnetic order, or give one to a crystal that really has none."], "caution": "Some of these results are doubtful; see the notes after them.", "structure": {"cell": {"a": 4.941, "c": 8.939}, "sites": [["Zn", "2b", 0, 0, 0], ["Co", "2c", "1/3", "2/3", 0.25], ["Te", "2d", "2/3", "1/3", 0.25], ["O", "12i", 0.0088, 0.3588, 0.135]], "relaxed_in": "r²SCAN+U (U = 2.3 eV on Co)", "starting_structure": "a calculated one from the Alexandria database"}, "values": {"electron_mass_mₑ": 6.4, "electron_masses_by_direction_mₑ": {"in the ab plane": 4.6, "along c": 33}, "electron_density_of_states_mass_mₑ": 7.1, "effective_density_of_conduction_states_at_300_K_per_cm3": 4.8e+20, "distance_to_the_next_conduction_band_of_its_spin_eV": 0.0, "hole_mass_mₑ": 6.0, "hole_masses_by_direction_mₑ": {"in the ab plane": 11, "along c": 3.1}, "hole_density_of_states_mass_mₑ": 12, "effective_density_of_valence_states_at_300_K_per_cm3": 1.1e+21, "distance_to_the_next_valence_band_of_its_spin_eV": 0.0}, "ground_state": {"method": "r²SCAN+U", "program": "dft", "energy_above_hull_meV_per_atom": 60, "magnetic_order": "antiferromagnetic"}, "notes_on_the_results": {"notes": ["The gap of these bands, 1.42 eV, is well under HSE06's, 2.61, but HSE06 can overstate the gaps of such compounds, so either may be the nearer.", "The magnetic cell is twice as large as the crystal's primitive cell. That folds the bands, so the next band can be the same one, brought from another wavevector."], "on_the_method": {"known_error": "We have no test on magnets or on bands as narrow as its electrons' and holes', whose masses depend strongly on the functional and the U, and whose real carriers often hop as small polarons."}}, "run_times": {"this_property": ["r²SCAN+U single point with band energies, 8 runs (36 atoms, 160 k-points, spin-polarised): from 46 s (bands at 1 k-point) to 2.5 min (bands at 273 k-points) on 16 vCPUs (AMD EPYC), summing to 14 min.", "BoltzTraP2, band interpolation and Boltzmann transport (36 atoms, 22 bands, 549 irreducible k-points): 9 s on 4 vCPUs (Intel Xeon).", "Together these used 3.7 vCPU-hours."]}}